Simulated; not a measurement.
{"formula": "CdSiP2", "space_group": "I-42d", "property": "the electronic and static permittivities, Born charges and optical vibrations at Γ", "method": {"name": "the dielectric response, starting from the crystal as relaxed in PBE+D3", "program": "our DFT code", "run_in": "PBE+D3", "as_run": ["Our DFT code calculated the response to a field and the vibrations at Γ by perturbation theory in PBE+D3, for the relaxed crystal. The k-mesh may be coarse for the vibrations. It wasn't refined further, since a small error in their forces would change the static permittivity by under 4%."], "by_quantity": ["birefringence: PBE+D3, of the electrons alone, at long wavelengths; in size", "refractive index: PBE+D3, of the electrons alone, at long wavelengths"], "in_general": "Perturbation theory gives the electronic permittivity and, except in most magnets, the Born charges. Where it can't take the ground state's functional, another stands in. Harmonic vibrations give the ions' part. Against measurements, r²SCAN's electronic permittivity was typically 5% off (HSE06's 2%), at worst 31% high or 66% low, and the top frequency 3%. Across 120 crystals, r²SCAN's static permittivity was typically 4% off below 20, and 21% above. Our DFT code gives the electrons' response and force constants. A repeat uses VASP. Our own scripts take slopes where runs give only forces or Berry phases, impose symmetry and sum rules, find the modes, and apply Gonze and Lee's formulas.", "caveats": ["In our tests r²SCAN's ε∞ was 7% above measurement in GaAs, but 29% in Cu₂O, whose band edge has d states."]}, "caution": "Some of these results are doubtful; see the notes after them.", "values": {"electronic_permittivity": 10.71, "static_permittivity": 13.1, "refractive_index": 3.273, "birefringence": 0.05, "lowest_optical_vibration_at_Γ_in_cm⁻¹": 62, "highest_vibration_at_Γ_without_the_longitudinal_shift_in_cm⁻¹": 484, "highest_vibration_at_Γ_with_the_longitudinal_shift_in_cm⁻¹": 505}, "structure": {"cell": {"a": 5.661, "c": 10.429}, "sites": [["Cd", "4a", 0, 0, 0], ["Si", "4b", 0, 0, 0.5], ["P", "8d", 0.2948, 0.25, 0.125]], "relaxed_in": "PBE+D3", "starting_structure": "a calculated one from the Open Quantum Materials Database"}, "notes_on_the_results": {"notes": ["Our DFT code calculated the response to a field and the vibrations at Γ by perturbation theory in PBE+D3, for the relaxed crystal. The k-mesh may be coarse for the vibrations. It wasn't refined further, since a small error in their forces would change the static permittivity by under 4%.", "Electronic permittivity ε∞, with the ions held: 10.82 in the plane of a and b and 10.49 along c, with a mean of 10.71. Well below the gap and above the vibrations, the mean gives a refractive index of 3.273, and the birefringence is 0.050, with the lower index for a field along c. In PBE+D3, whose gaps are usually too narrow, the least direct gap is only 1.32 eV, so the index and the figures that follow from it may be too large. In our tests r²SCAN's ε∞ was 7% above measurement in GaAs, but 29% in Cu₂O, whose band edge has d states.", "Born charges in e, as means over directions: Cd +1.95 (principal values +1.62, +2.11 and +2.11), Si +2.32, P −2.13 (principal values −2.48, −2.13 and −1.80).", "Static permittivity, with the ions free and the cell held: 13.2 in the plane of a and b and 12.7 along c, with a mean of 13.1. Of the 2.34 that the ions add to the mean, 0.55 comes from the vibration at 484 cm⁻¹ (kinetic energy 52% Si and 48% P), 0.41 from that at 151 cm⁻¹ (35% P, 33% Si and 32% Cd) and 0.38 from that at 294 cm⁻¹ (85% P). The polar vibrations' mean frequency, weighted by what each adds and taken over inverse squares, is 261 cm⁻¹. That leaves out those under 151 cm⁻¹, which together add only 0.10.", "Optical vibrations at Γ, without the longitudinal shift, in cm⁻¹: 62* (×2), 86, 105*, 151* (×2), 244* (×2), 283* (×2), 294*, 294, 307, 323, 382, 447, 451* (×2), 484* (×2), 484*. Those marked * are infrared-active. The lowest one's kinetic energy is 81% Cd and 17% P, and the highest one's 55% P and 45% Si. With the field that a long polar wave brings, the highest frequency in any direction is 505 cm⁻¹."], "on_the_method": {"caveats": ["In PBE+D3, whose gaps are usually too narrow, the least direct gap is only 1.32 eV, so the index and the figures that follow from it may be too large."]}}, "run_times": {"this_calculation": ["Our DFT code, PBE+D3 DFPT Γ-point phonons, permittivity and Born charges with their ground state (8 atoms, 147 k-points, 256-point k-mesh for the field's response in a reduced basis): 75 s on 16 vCPUs (AMD EPYC)."]}}